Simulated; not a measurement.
{"formula": "LuPtGe", "space_group": "Pnma", "property": "optical response and colour of a metal", "method": {"name": "r²SCAN", "program": "dft", "known_error": "In our tests on 21 metals, its reflectance near 633 nm missed the measured one by 4 percentage points in the median, but by 19 to 28 in copper, TiN and AuAl₂, and in an earlier test by 38 in VN."}, "notes": ["The spectrum is that of independent particles, without local fields or spin–orbit coupling. The free electrons' damping isn't calculated, but taken as 0.1 eV. The transitions between bands are smeared by 0.1 eV, and their lifetimes, which would smooth peaks and dips, are left out.", "A reflectance is a flat surface's at normal incidence, and the colour is that of its mirror reflection in daylight. They and ε are means over polarisations. The film is free-standing and has that mean ε, and the sunlight is AM1.5G. The sphere is far smaller than the wavelength, and a value for a range is a mean over photon energy.", "The lowest plasmon is taken as the first energy at which ε₁ rises through zero with an ε₂ under 2, or under 5 if that zero is sharp. The strongest peak of energy loss can lie far higher. Over 8 eV ε₁ often grazes zero, so the plasmon can be many eV wide, and another zero could have counted. Its energy hasn't been tested against measurement."], "values": {"unscreened_plasma_energy_of_free_electrons_eV": 4.27, "least_unscreened_plasma_energy_over_polarisations_eV": 3.74, "polarisation_of_plasmon_and_onset": "along b", "lowest_plasmon_eV": 16.51, "interband_onset_eV": null, "reflectance_percent": {"450 nm": 41, "550 nm": 44, "633 nm": 42, "650 nm": 42}, "permittivity_at_633_nm": {"ε1": 3.4, "ε2": 14}, "interband_ε2": {"0.5 eV": 30, "0.75 eV": 23, "1 eV": 21, "1.25 eV": 16, "1.5 eV": 18, "2 eV": 14, "3 eV": 11, "5 eV": 9.2}, "colour_CIELAB": {"L*": 72, "a*": -2, "b*": 3, "C*": 4}, "sunlight_absorbed_by_an_opaque_piece_percent": 49, "daylight_through_a_10_nm_film_percent": 33, "width_of_hyperbolic_range_eV": 0.0, "absorption_of_a_small_sphere_in_water_um2_per_um3": {"400 to 700 nm": 16, "700 to 1350 nm": 7.6}, "mean_interband_ε2_from_800_to_2500_nm": 20}, "structure": {"cell": {"a": 6.866, "b": 4.295, "c": 7.526}, "sites": [["Lu", "4c", 0.0027, 0.25, 0.2033], ["Pt", "4c", 0.2946, 0.25, 0.9164], ["Ge", "4c", 0.1907, 0.25, 0.5908]], "relaxed_in": "r²SCAN", "starting_structure": "a calculated one from the Materials Project"}, "ground_state": {"method": "r²SCAN", "program": "dft", "energy_above_hull_meV_per_atom": 0, "magnetic_order": "none"}, "notes_on_the_results": {"notes": ["The free electrons' plasma energy is 4.27 eV (3.7 along a, 5.1 along b and 3.8 along c). The plasmon is given for light polarised along b, where the crystal conducts best. That polarisation's ε₁ first rises through zero at 1.81 eV, but with an ε₂ of 9.7 that is too damped to count as a plasmon. The lowest zero that is sharp, or has little loss, is the plasmon at 16.51 eV.", "For light polarised along b, the ε₂ of the transitions between bands is already over 1 at 0.3 eV, the lowest energy that is looked at, so no onset is given. A clear window, in which it stays under 1 just above the plasmon, is looked for only where the plasmon lies under 5 eV.", "At 633 nm, by axis, ε is 3.3 + 25i along a, 1.7 + 9.6i along b and 5.2 + 8.7i along c. Depending on the polarisation, it reflects 55% along a, 38% along b and 34% along c, a contrast of 22 points by the unrounded values.", "Between 0.5 and 5 eV, a small sphere of it in water absorbs with its most prominent peak at 1.76 eV, where its cross-section for each volume is 14 μm² per μm³ and ε is 0.34 + 8.6i for the polarisation that absorbs most. By 5 eV that cross-section has risen further, to 46. The sphere's plasmon needs ε₁ near −3.5 and a small ε₂.", "From 6.63 eV to 7.65 eV, ε₁ is negative for one polarisation and positive for another, and that is the widest of several such stretches. But to count as hyperbolic it has to be larger in size than ε₂ in both, and no such range is 0.05 eV wide. Within that stretch it comes nearest at 7.19 eV, where ε is 0.48 + 6.9i along a, −0.43 + 7.4i along b and −0.53 + 7.3i along c."]}, "run_times": {"this_property": ["r²SCAN single point with independent-particle optics (12 atoms, 280 k-points, 140-point k-mesh for the optics, 221 bands, k·p interpolation between the k-points): 3.3 min on 4 vCPUs (AMD EPYC)."]}}